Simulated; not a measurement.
{"formula": "BaPtIn2Sn", "space_group": "I4mm", "property": "Mössbauer parameters", "of": {"nucleus": "119Sn"}, "method": {"name": "r²SCAN", "program": "dft", "known_error": "In our tests its isomer shifts missed 27 measured ones by 0.12 mm/s on average, and its splittings were typically a quarter off, and too large for tin(II)."}, "notes": ["The parameters are for atoms at rest. Velocities are for the γ ray of 23.87 keV. The splitting has the sign of eQVzz, for the excited level's tabulated quadrupole moment Q of −132 mb (Stone, IAEA, INDC(NDS)-0833, 2021).", "The isomer shift is against CaSnO₃ or SnO₂, from the density at the nucleus by a straight line that is fitted to the measured shifts of 27 sites. How well it ranks similar crystals hasn't been tested.", "Spin–orbit coupling is left out, which can move the gradients at and beside Pt, In and Sn. In our tests it moved some heavy elements' by next to nothing, and Bi's in Bi₂Se₃ by over half."], "structure": {"cell": {"a": 4.816, "c": 11.679}, "sites": [["Ba", "2a", 0, 0, 0], ["Pt", "2a", 0, 0, 0.3631], ["In", "4b", 0, 0.5, 0.2563], ["Sn", "2a", 0, 0, 0.5898]], "relaxed_in": "r²SCAN", "starting_structure": "a guess, made by putting other elements into another crystal's structure, and relaxing or resizing it with learned potentials"}, "values": {"sites": {"Sn": {"isomer_shift_mm_per_s": 2.12, "quadrupole_splitting_mm_per_s": 0.25, "Vzz_1e21_V_per_m2": -3.05, "asymmetry": 0, "Vzz_axis": "along c (towards a neighbouring Pt)"}}}, "ground_state": {"method": "r²SCAN", "program": "dft", "energy_above_hull_meV_per_atom": 0, "magnetic_order": "none"}, "notes_on_the_results": {"notes": ["By Löwdin's projections, Sn's valence shell holds 1.37 s and 2.72 p electrons, of which the p orbital along the axis of Vzz holds 0.91 electrons, and the two across it 0.90 each on average. These counts move charge from anions to cations, so they compare only between sites with like neighbours, and to about 0.03 electron. In our tests an imbalance of under 0.2 electron followed the gradient poorly. In a few test crystals an s electron was worth about +3.6 mm/s of shift, and a p electron −0.4."]}, "run_times": {"this_property": ["r²SCAN single point with electric field gradients, 2 runs (5 atoms): 27 s (1,600 k-points) and 52 s (3,087 k-points) on 4 vCPUs (AMD EPYC).", "r²SCAN single point (5 atoms, 600 k-points): 19 s on 4 vCPUs (AMD EPYC).", "Together these used 6.5 vCPU-minutes."]}}